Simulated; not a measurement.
{"series": "Loss of X from SnMeX3 as a radical, in the gas", "what_changes": "the ligand X", "about": "These values are gathered from the members' own records, and the series may have further members that aren't given here. A pair of members is compared in the methods that have both. The methods disagree on it if two put it in opposite orders, each by more than any stated margin, and it's otherwise too close to tell if one is within that margin. Signs are counted likewise. A percentage is null where the mean size is within the margin. Agreement between methods doesn't show that they're right.", "quantities": [{"quantity": "the reaction's enthalpy at 298 K, in kJ/mol", "methods_and_checks": ["Single points, in Gaussian bases, on PBE0-D3(BJ) structures, with shared vibrational and spin–orbit terms. CCSD(T) is in a triple-zeta basis, with MP2's correction to quadruple zeta. A member may never have been made. The check that follows covers only the members that are marked as within it. On 36 measured main-group bond enthalpies (nearly all to H, halogens or alkyls, and none of them to Ga or In), ωB97M-V is off by a mean of 10 kJ/mol (3.1%), and passes the marks that were set beforehand."], "members": [{"member": "SnH3Me (X = H)", "note": "It's within the check.", "ωB97M-V": 318.3, "PBE0-D3(BJ)": 307.3, "r²SCAN-D4": 307.6, "ωB97M(2)": 320.8, "CCSD(T)": 321.1}, {"member": "SnMeF3 (X = F)", "note": "It's within the check.", "ωB97M-V": 475.8, "PBE0-D3(BJ)": 461.6, "r²SCAN-D4": 468.6, "ωB97M(2)": 478.9, "CCSD(T)": 479.3}, {"member": "SnMeCl3 (X = Cl)", "note": "It's within the check.", "ωB97M-V": 370.7, "PBE0-D3(BJ)": 364.1, "r²SCAN-D4": 362.0, "ωB97M(2)": 373.0, "CCSD(T)": 366.8}, {"member": "SnMe(NH2)3 (X = NH2, amido)", "ωB97M-V": 312.2, "PBE0-D3(BJ)": 297.1, "r²SCAN-D4": 281.7, "ωB97M(2)": 319.3, "CCSD(T)": 314.5}, {"member": "SnMe(NMe2)3 (X = NMe2, dimethylamido)", "ωB97M-V": 249.9, "PBE0-D3(BJ)": 228.5, "r²SCAN-D4": 202.7, "ωB97M(2)": 257.3, "CCSD(T)": 256.1}, {"member": "SnMe(OH)3 (X = OH, hydroxo)", "ωB97M-V": 384.4, "PBE0-D3(BJ)": 370.7, "r²SCAN-D4": 367.1, "ωB97M(2)": 392.0, "CCSD(T)": 390.9}, {"member": "SnMe(OMe)3 (X = OMe, methoxo)", "ωB97M-V": 319.2, "PBE0-D3(BJ)": 299.4, "r²SCAN-D4": 290.5, "ωB97M(2)": 329.8, "CCSD(T)": 334.4}], "agreement": {"margin": 4.0, "all methods": {"on_each_member's_sign": {"agree": 7, "disagree": 0}, "on_each_pair's_order": {"agree": 18, "disagree": 1, "too_close_to_tell": 2}}, "PBE0-D3(BJ) against ωB97M-V": {"on_each_member's_sign": {"agree": 7, "disagree": 0}, "on_each_pair's_order": {"agree": 19, "disagree": 0, "too_close_to_tell": 2}, "mean_difference": -14.5, "mean_absolute_difference_as_percent_of_the_mean_size": 4.2, "mean_absolute_difference_in_changes_between_members_as_percent_of_their_mean_size": 7.2}, "r²SCAN-D4 against ωB97M-V": {"on_each_member's_sign": {"agree": 7, "disagree": 0}, "on_each_pair's_order": {"agree": 20, "disagree": 0, "too_close_to_tell": 1}, "mean_difference": -21.5, "mean_absolute_difference_as_percent_of_the_mean_size": 6.2, "mean_absolute_difference_in_changes_between_members_as_percent_of_their_mean_size": 20.8}, "ωB97M(2) against ωB97M-V": {"on_each_member's_sign": {"agree": 7, "disagree": 0}, "on_each_pair's_order": {"agree": 19, "disagree": 0, "too_close_to_tell": 2}, "mean_difference": 5.8, "mean_absolute_difference_as_percent_of_the_mean_size": 1.7, "mean_absolute_difference_in_changes_between_members_as_percent_of_their_mean_size": 4.5}, "CCSD(T) against ωB97M-V": {"on_each_member's_sign": {"agree": 7, "disagree": 0}, "on_each_pair's_order": {"agree": 20, "disagree": 0, "too_close_to_tell": 1}, "mean_difference": 4.66, "mean_absolute_difference_as_percent_of_the_mean_size": 1.7, "mean_absolute_difference_in_changes_between_members_as_percent_of_their_mean_size": 7.9}}}, {"quantity": "the length of the bond that breaks, in Å", "methods_and_checks": ["Relaxed in PBE0-D3(BJ), in the DFT code. On 33 measured gas-phase bond lengths, PBE0-D3(BJ) is off by a mean of 0.009 Å (0.5%), and passes the marks that were set beforehand."], "members": [{"member": "SnH3Me (X = H)", "PBE0-D3(BJ)": 1.711}, {"member": "SnMeF3 (X = F)", "PBE0-D3(BJ)": 1.9}, {"member": "SnMeCl3 (X = Cl)", "PBE0-D3(BJ)": 2.311}, {"member": "SnMe(NH2)3 (X = NH2, amido)", "PBE0-D3(BJ)": 2.032}, {"member": "SnMe(NMe2)3 (X = NMe2, dimethylamido)", "PBE0-D3(BJ)": 2.029}, {"member": "SnMe(OH)3 (X = OH, hydroxo)", "PBE0-D3(BJ)": 1.962}, {"member": "SnMe(OMe)3 (X = OMe, methoxo)", "PBE0-D3(BJ)": 1.961}]}]}